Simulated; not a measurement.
{"formula": "Ni12CuGa3", "space_group": "P4/mmm", "property": "Bader charges", "method": {"name": "r²SCAN, with Bader's analysis of the density", "program": "our DFT code", "known_error": "In our tests on over 100 crystals, our DFT code's and VASP's mean charges of an element differed by 0.01 e in the median, and by about 0.3 e at most, in perchlorates, where our DFT code's match a calculation with all the electrons."}, "notes": ["Sites are numbered by element in the order of the structure's list, and are given only where an element's atoms differ by 0.05 e or more.", "A Bader charge is not an oxidation state: in a salt it's usually smaller, and in an alloy it also counts how the atoms share the space.", "Our own script averages the atoms' charges, and gives any maximum of the density on a bond between two like atoms of a non-metal or metalloid to those atoms.", "Electrons between the atoms, as in an electride, count as an atom's unless the density has a maximum there.", "The remaining notes are on the crystal's structure and ground state.", "r²SCAN can give a metal moments that are too large, or that the real one lacks, and can choose the wrong order."], "structure": {"cell": {"a": 3.531, "c": 14.101}, "sites": [["Ni", "1a", 0, 0, 0], ["Ni", "1b", 0, 0, 0.5], ["Ni", "2g", 0, 0, 0.2486], ["Ni", "4i", 0, 0.5, 0.1229], ["Ni", "4i", 0, 0.5, 0.3739], ["Cu", "1c", 0.5, 0.5, 0], ["Ga", "1d", 0.5, 0.5, 0.5], ["Ga", "2h", 0.5, 0.5, 0.248]], "relaxed_in": "r²SCAN", "starting_structure": "a calculated one from the Alexandria database"}, "values": {"mean_charges_e": {"Ni": -0.12, "Cu": 0.04, "Ga": 0.46}, "charges_of_unlike_sites_e": {"Ni1": -0.03, "Ni2": -0.16, "Ni3": -0.15, "Ni4": -0.08, "Ni5": -0.15}, "mean_basin_volumes_Å3": {"Ni": 11.0, "Cu": 10.6, "Ga": 10.9}}, "ground_state": {"method": "r²SCAN", "program": "our DFT code", "energy_above_hull_meV_per_atom": 20, "magnetic_order": "ferromagnetic"}, "run_times": {"this_property": ["Our DFT code, r²SCAN single point with Bader charges (16 atoms, 1,176 k-points, spin-polarised): 85 s on 16 vCPUs (AMD EPYC)."]}}